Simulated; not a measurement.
{"formula": "Mg6In5Al", "space_group": "Immm", "property": "relaxed structure and formation energy", "method": {"name": "r²SCAN", "program": "dft", "known_error": "On alloys and other crystals with few anions or none in our tests, it missed measured formation enthalpies by 0.05 eV per atom and volumes by 1.5% on average. Its competing phases and elements may have used any of our builds. Put on one zero, their energies agreed within 0.13 meV per atom in nine of ten, but about one magnetic run in fifty ended in another state."}, "notes": ["A learned potential took the relaxation's first steps, and DFT finished it. No distortion of lower symmetry was looked for, except any that an order of spins or orbitals brings, so the crystal may be unstable against one.", "The hull is built from a list of measured and predicted phases of these elements, in the same method. Most of those were relaxed by a learned potential and then loosely by DFT, which in a few left the potential's cell as it was.", "The states at the Fermi level are averaged over about 0.1 eV.", "A label such as Mg1 counts that element's sites, in the structure's order.", "The formation energy is relative to hcp Mg, tetragonal In and fcc Al.", "Our list of phases has no other structure of this formula, so none was compared."], "structure": {"cell": {"a": 4.492, "b": 8.702, "c": 13.522}, "sites": [["Mg", "4g", 0, 0.2522, 0], ["Mg", "8l", 0, 0.2478, 0.3353], ["In", "2b", 0, 0.5, 0.5], ["In", "4i", 0, 0, 0.1683], ["In", "4j", 0.5, 0, 0.3407], ["Al", "2c", 0.5, 0.5, 0]], "relaxed_in": "r²SCAN", "before_relaxation": {"source": "a calculated one from the Alexandria database", "space_group": "Immm", "cell": {"a": 4.586, "b": 8.759, "c": 13.541}, "sites": [["Mg", "4g", 0, 0.2528, 0], ["Mg", "8l", 0, 0.2472, 0.3357], ["In", "2b", 0, 0.5, 0.5], ["In", "4i", 0, 0, 0.1677], ["In", "4j", 0.5, 0, 0.34], ["Al", "2c", 0.5, 0.5, 0]]}}, "values": {"formation_energy_eV_per_atom": -0.106, "energy_above_hull_meV_per_atom": 17, "cohesive_energy_eV_per_atom": 2.26, "band_gap_eV": 0.0, "states_at_fermi_level_per_eV_per_atom": 0.35, "unenhanced_sommerfeld_coefficient_mJ_per_K2_per_mol_of_atoms": 0.83, "density_g_per_cm3": 4.69, "volume_Å3_per_atom": 22.02, "magnetic_order": "none", "dimensions_of_bonding": 3, "is_polar": false, "nearest_neighbours_Å": {"Mg–In": 3.05, "Mg–Al": 3.1}, "neighbours": {"Mg1": "6 In (2 at 3.05, 2 at 3.14 and 2 at 3.16 Å), 2 Al at 3.11 Å and 4 Mg at 3.16 Å [cuboctahedron]", "Mg2": "1 Al at 3.10 Å, 7 In at 3.11 to 3.24 Å and 4 Mg (2 at 3.16 and 2 at 3.22 Å) [cuboctahedron]", "In1": "8 Mg (4 at 3.13 and 4 at 3.14 Å) and 4 In at 3.20 Å [cuboctahedron]", "In2": "8 Mg (2 at 3.12, 4 at 3.14 and 2 at 3.16 Å) and 4 In (2 at 3.20 and 2 at 3.24 Å) [cuboctahedron]", "In3": "8 Mg (2 at 3.05, 4 at 3.11 and 2 at 3.24 Å), 2 Al at 3.11 Å and 2 In at 3.24 Å [cuboctahedron]", "Al": "8 Mg (4 at 3.10 and 4 at 3.11 Å) and 4 In at 3.11 Å [cuboctahedron]"}, "lowest_mixture_of_other_formulas": [{"formula": "MgIn", "space_group": "P4/mmm", "share_of_atoms": 0.667, "formation_energy_eV_per_atom": -0.136, "structure_is_from": "the Materials Project"}, {"formula": "Mg2In", "space_group": "P-62m", "share_of_atoms": 0.25, "formation_energy_eV_per_atom": -0.13, "structure_is_from": "the Materials Project"}, {"formula": "Al", "share_of_atoms": 0.083}], "energy_above_that_mixture_meV_per_atom": 17}, "notes_on_the_results": {"notes": ["The relaxed crystal is itself among the listed phases, one from Alexandria.", "No moments survive from a start with parallel spins."]}, "run_times": {"relaxation_and_ground_state": ["The learned potential PET-MAD, first guess at the structure, which DFT may not use (12 atoms): 13 s on 4 vCPUs (AMD EPYC).", "r²SCAN single point, 3 runs (12 atoms): from 11 s (135 k-points, light settings) to 19 s (135 k-points, spin-polarised, light settings) on 4 vCPUs (AMD EPYC), summing to 49 s.", "r²SCAN relaxation, 2 runs (12 atoms): 8 s (144 k-points, 5 steps) and 14 s (324 k-points, 4 steps) on 16 vCPUs (AMD EPYC).", "r²SCAN single point with band energies (12 atoms, 189 k-points, bands at 135 k-points): 13 s on 16 vCPUs (AMD EPYC).", "Together these used 13 vCPU-minutes."]}}